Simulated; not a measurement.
{"formula": "Mg6MnSe8", "space_group": "Fm-3m", "property": "magnetocrystalline anisotropy and orbital moments", "method": {"name": "r²SCAN with spin–orbit coupling, in the projected form, by second variation", "program": "dft", "known_error": "On insulators with first-row d³ or high-spin d⁵ ions in our tests, it missed the measured anisotropy by up to 0.35 meV per magnetic atom. On eight of those in the DFT code, second variation missed by up to 0.13 meV, which was half of that crystal's measured value, and gave the wrong sign for one with a tiny anisotropy. r²SCAN has no unique form for spins that can tilt. On 60 random magnets with small cells, in the DFT code but with older PAW data and coarser k-meshes, the spin–orbit part in its multicollinear form, which we trust less, differed from the projected form's by a median of 21%, and had the other sign for 6. In the projected form, second variation came within 10% of self-consistent runs for 56 of the 58 of those that had both."}, "notes": ["The anisotropy is for 0 K, and includes the dipolar energy. We haven't tested the orbital moments against measurements.", "An element's sites are numbered as they come in the structure.", "The remaining notes are on the crystal's structure and ground state.", "r²SCAN can choose the wrong magnetic order, or give one to a crystal that really has none."], "caution": "The crystal's structure or ground state is in some doubt; see the notes after the results.", "values": {"anisotropy_constant_MJ_per_m3": -0.077, "anisotropy_energy_meV_per_magnetic_atom": -0.15, "easy_plane_at_right_angles_to": "c", "direction_is_clear_of_the_known_error": false, "orbital_moments_μB": {"spins along c": {"Mn": 0.028, "Se2": 0.006}, "spins along a": {"Mn": 0.028, "Se2": 0.006}}}, "structure": {"cell": {"a": 10.858}, "sites": [["Mg", "24d", 0, 0.25, 0.25], ["Mn", "4a", 0, 0, 0], ["Se", "8c", 0.25, 0.25, 0.25], ["Se", "24e", 0.2344, 0, 0]], "relaxed_in": "r²SCAN", "starting_structure": "a calculated one from the Alexandria database"}, "ground_state": {"method": "r²SCAN", "program": "dft", "energy_above_hull_meV_per_atom": 29, "magnetic_order": "antiferromagnetic"}, "notes_on_the_results": {"notes": ["In the calculated order, spins are opposed in 2/3 of the Mn–Mn pairs at 7.68 Å and in none at 10.86 Å. The real crystal's pattern can be another.", "Spin–orbit coupling is added to the collinear state by second variation. In r²SCAN the spin moments within atomic spheres are Mn ±3.36, Se2 ±0.06 μB. Without spin–orbit coupling, and on a rough k-mesh, the gap is about 0.5 eV.", "The spins come out lying in the plane at right angles to c. Along c they cost 0.153 meV per magnetic atom more, so K = −0.077 MJ/m³. In our tests on insulators semilocal functionals have missed by as much as this K, so which direction is easiest is in some doubt. The order has less symmetry than the crystal, and this is for the domain whose spins are reversed by the shortest step along [011] and kept by that along [110].", "In meV per magnetic atom, the energy along a less that along c is made of −0.149 from spin–orbit coupling in second variation and −0.004 from the dipolar fields between the atoms (without a sample's shape). Half the change in each element's spin–orbit energy is Mg +0.000, Mn +0.004, Se −0.151. That splits what two elements cause together equally between them, and would add up to the first part if second order were exact.", "Orbital moments are means over a site's atoms, projected on orthogonalised (Löwdin) atomic orbitals, in second variation, and positive where parallel to the atom's spin.", "The dipolar part is summed over the spin density of the run without spin–orbit coupling. It leaves out each atom's field on itself, taking an atom to be all the points that lie nearest to it.", "In its projected form, r²SCAN sees the spin density only along the direction that is being tested, so a tilt of the spins away from that direction has no exchange field.", "The finest k-mesh has 256 points, with a smearing of 0.05 eV. The directions are compared by their free energies at that smearing. The PAW data and the cutoff, of 528 eV, are the defaults of the DFT code.", "The remaining notes are on the crystal's structure and ground state.", "Without a U, the gap in r²SCAN of a compound with moments on an open d shell can be several times too narrow."]}, "run_times": {"this_property": ["r²SCAN single point (30 atoms, 32 k-points, spin-polarised): 19 s on 8 vCPUs (Intel Xeon).", "NumPy and SciPy, dipolar sum over the spin density: 18 s on 8 vCPUs (Intel Xeon).", "r²SCAN single point with force-theorem magnetic anisotropy, continued from the converged state, 2 runs (30 atoms, 32 k-points, spin-polarised): 93 s and 4.2 min (256-point k-mesh for the non-self-consistent bands) on 8 vCPUs (Intel Xeon).", "Together these used 51 vCPU-minutes."]}}